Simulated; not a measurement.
{"title": "CHF₃ breaking its C–F bond, on bare TiN(100)", "sort": "an etchant's dissociation", "process": "chemical etching, by neutral molecules or atoms in a vacuum, with no ions, light or solvent", "equation": "the surface + CHF₃(g) → CHF₂ (on 2 Ti) + F (on 1 Ti)", "notation": "A star marks an atom that is bound to the rest of the solid, a dot a dangling bond, and (g) one molecule or atom in the gas.", "surface": "bare TiN(100).", "molecules": ["CHF₃, trifluoromethane"], "series": [{"series": "A molecule breaks one of its bonds on a bare surface (the surface: bare TiN(100))", "what_changes": "the etchant", "here": "CHF₃"}, {"series": "A molecule breaks one of its bonds on a bare surface (the etchant: CHF₃)", "what_changes": "the surface and its site", "here": "bare TiN(100)"}], "method": {"slab": "The slab was cut from the bulk crystal, with 4 atomic layers. The lowest 2 are held at the bulk's places. For this record DFT relaxed all but the 52 held atoms of the slab's 104 (Ti₅₂N₅₂), in a periodic cell of 10.77 by 10.77 Å at 90° (1.16 nm²) that is 22.5 Å high.", "dft": "Plane-wave PAW DFT, with a cutoff of 570 eV (around which the plane waves fade out), a 3×3 mesh of k-points centred on Γ, Gaussian smearing of 0.2 eV and a dipole correction. Each gas is one molecule in a box, at the same cutoff. Structures were converged on r²SCAN+rVV10's own forces, to 0.03 eV/Å unless a doubt says otherwise, by our optimiser, in which a learned potential only chooses the next point. Each energy is then a single point with a search for lower electronic states, magnetic ones included. The values in rev-vdW-DF2 and RPBE are such single points on r²SCAN+rVV10's structures, and not those methods' own minima or saddles. RPBE has no dispersion term, so can put a state that dispersion binds, as it does a large adsorbed molecule, far too high. The values on a finer k-mesh are single points on the same structures.", "search": "Paths were searched with the potential PET-MAD (PET-MAD-S 1.6, learned from r²SCAN without spin), with D3(BJ) added. From 3 choices of reacting atoms it relaxed 112 poses with the bonds half made, tried to climb from 18 of them to saddles, and drove the bonds from 10 other starts, and found 25 paths, repeats included. The choices were of these sorts: with only F drawn to Ti; with F drawn to Ti and C to N; with F drawn to Ti and C to Ti. 4 of the lowest paths were then tried in DFT. Those counts are of one of this case's two tries. Each saddle has a negative curvature in DFT, and was followed down on both sides. A lower path, or another reaction altogether, may exist. Any barrier between the gas and the path's start wasn't searched for in DFT. Beside those counts, a second search from 39 new starts, with another learned potential, offered DFT one further path. The lowest product was sought from poses of the whole gas, and then by 393 relaxations in another learned potential, with the fragments set down at random sites or as in like cases' products. DFT relaxed 5 of the forms that those searches gave. The times that are listed leave out those searches' runs on the potentials. ", "zero_point_terms": "They are harmonic, from the vibrations of 15 atoms at and around the reacting bonds, with all the others held.", "warnings": "The optimiser's points go through the program's interface for dynamics, which can warn of a trajectory's energy whenever the search jumps to an unrelated structure. A real change of electronic state at a given structure shows against its single point, and is then listed as a doubt."}, "known_errors": ["This sort of step hasn't been checked against measurements. Where 17 saddles from the same search were set against experiments, mostly for small molecules on silicon and metals, r²SCAN+rVV10's energy from the gas was off by 0.38 eV on average (70% of their mean size), and too low in 16. In a related check of 14 measured bonds of H, O, Cl and I atoms to metals, r²SCAN+rVV10 overbound by a mean 12% (28% in the four with a halogen), where RPBE erred by 5%.", "In a random 44 steps with a whole barrier, a harder search from another seed moved that by a mean 0.04 eV (3%), and lowered no highest saddle by over 0.05 eV, but in two it found only a barrier 0.3 or 0.5 eV (5 or 48%) higher. Of eight with a partial or stray path, it lowered one by 1.05 eV (75% of those barriers' mean). Of 11 with no barrier, it gave a saddle in one. ", "Energies are electronic ones, extrapolated to no smearing, with no zero-point, thermal or entropy terms and no spin–orbit coupling. They hold for this slab and coverage, and the slab's size wasn't varied for this case.", "In tests on other adsorbates, a slab of six layers bound them less strongly than this one, by a mean 0.09 eV in r²SCAN+rVV10 (1 to 11%)."], "doubts": ["Some of these results are doubtful; see the notes after them."], "reacting_bonds": {"mechanism_searched": "One C–F bond parts. The halves were drawn towards open atoms of the surface, but are free to end anywhere, or to part further.", "site_and_mechanism": "with F drawn to Ti and C to Ti", "bonds_to_break": ["F107–C105"], "pairs_that_the_search_drew_together": ["Ti79–F107", "Ti80–C105"]}, "outcome": "One saddle was found on the path. The lowest product found with no other bond of the gas parted is another form of CHF₂ (on 2 Ti) + F (on 1 Ti). ", "values": [{"quantity": "barrier", "definition": "The energy of the saddle less that of the path's start.", "eV": {"r²SCAN+rVV10": 0.91, "rev-vdW-DF2": 0.84, "RPBE": 0.92, "r²SCAN+rVV10 on a finer k-mesh": 0.91}, "agreement": "The slab's 2 methods with dispersion span 0.07 eV, or 8% of r²SCAN+rVV10's value.", "zero_point_term_to_add_eV": {"r²SCAN+rVV10": -0.1}}, {"quantity": "saddle's energy from the gas", "definition": "The energy of the saddle less that of the reactants apart. It's negative where the saddle lies below the gas's level.", "eV": {"r²SCAN+rVV10": 0.48, "rev-vdW-DF2": 0.56, "RPBE": 1.14, "r²SCAN+rVV10 on a finer k-mesh": 0.49}, "agreement": "The slab's 2 methods with dispersion agree on the sign, and span 0.08 eV, or 17% of r²SCAN+rVV10's value. RPBE, without dispersion, has the same sign as r²SCAN+rVV10.", "zero_point_term_to_add_eV": {"r²SCAN+rVV10": -0.08}}, {"quantity": "reverse barrier", "definition": "The energy of the saddle less that of the path's end.", "eV": {"r²SCAN+rVV10": 2.72, "rev-vdW-DF2": 2.39, "RPBE": 2.33, "r²SCAN+rVV10 on a finer k-mesh": 2.7}, "agreement": "The slab's 2 methods with dispersion span 0.33 eV, or 12% of r²SCAN+rVV10's value.", "zero_point_term_to_add_eV": {"r²SCAN+rVV10": -0.02}}, {"quantity": "largest rise", "definition": "Each method's own largest rise from one state to a later one, between the reactants and the products, among the states that it calculated. In r²SCAN+rVV10 it's from the path's start to the saddle.", "eV": {"r²SCAN+rVV10": 0.91, "rev-vdW-DF2": 0.84, "RPBE": 1.14, "r²SCAN+rVV10 on a finer k-mesh": 0.91}, "agreement": "The slab's 2 methods with dispersion span 0.07 eV, or 8% of r²SCAN+rVV10's value.", "zero_point_term_to_add_eV": {"r²SCAN+rVV10": -0.1}}, {"quantity": "adsorption energy", "definition": "The energy of the path's start less that of the reactants apart. It's negative where the gas binds, before it reacts. Only places near the reacting sites were searched.", "eV": {"r²SCAN+rVV10": -0.43, "rev-vdW-DF2": -0.28, "RPBE": 0.22, "r²SCAN+rVV10 on a finer k-mesh": -0.43}, "agreement": "The slab's 2 methods with dispersion agree on the sign, and span 0.15 eV, or 35% of r²SCAN+rVV10's value. RPBE, without dispersion, has the opposite sign to r²SCAN+rVV10.", "zero_point_term_to_add_eV": {"r²SCAN+rVV10": 0.02}}, {"quantity": "reaction energy", "definition": "The energy of the path's end less that of the reactants apart. It's negative where the step releases energy. The product is the minimum in which this path ends, and may not be the lowest.", "eV": {"r²SCAN+rVV10": -2.24, "rev-vdW-DF2": -1.83, "RPBE": -1.19, "r²SCAN+rVV10 on a finer k-mesh": -2.21}, "agreement": "The slab's 2 methods with dispersion agree on the sign, and span 0.41 eV, or 18% of r²SCAN+rVV10's value. RPBE, without dispersion, has the same sign as r²SCAN+rVV10.", "zero_point_term_to_add_eV": {"r²SCAN+rVV10": -0.06}}, {"quantity": "reaction energy to the lowest product found", "definition": "The energy of the same bond's splitting, to the lowest product of a separate search over sites and conformers, which a learned potential proposed and DFT relaxed. No path to that product is given. This case's series take this value. In it C105 is bonded to H106, F108, F109 and Ti89; F107 is bonded to Ti79.", "eV": {"r²SCAN+rVV10": -2.34, "rev-vdW-DF2": -1.94, "RPBE": -1.3, "r²SCAN+rVV10 on a finer k-mesh": -2.31}, "agreement": "The slab's 2 methods with dispersion agree on the sign, and span 0.40 eV, or 17% of r²SCAN+rVV10's value. RPBE, without dispersion, has the same sign as r²SCAN+rVV10."}], "rate_constants": {"about": "log₁₀ of rates in s⁻¹ over one saddle at one site, by harmonic transition-state theory. Each takes its method's energies, and r²SCAN+rVV10's quantum vibrations of the atoms that the zero-point terms cover, with those under 50 cm⁻¹ raised to that. The spread is that of the methods with dispersion. It isn't the whole error, since tunnelling, other paths, anharmonic motion and the other atoms' entropy are left out. None is given where a barrier is too low for the theory, or from a molecule that the method binds by under 3kT. They haven't been checked against measurements, and aren't rates of growth or etching.", "tables": [{"of": "From the gas over the saddle. It's for a free site and an ideal gas at 1 Torr, and holds while adsorbed molecules mostly desorb again. None is given where they would mostly fill the site.", "rates": [{"celsius": 25, "log10_per_second": {"r²SCAN+rVV10": -5.4, "rev-vdW-DF2": -6.7, "RPBE": -16.6}, "spread_in_decades": 1.3}, {"celsius": 250, "log10_per_second": {"r²SCAN+rVV10": -2.0, "rev-vdW-DF2": -2.7, "RPBE": -8.3}, "spread_in_decades": 0.7}, {"celsius": 600, "log10_per_second": {"r²SCAN+rVV10": 0.2, "rev-vdW-DF2": -0.3, "RPBE": -3.6}, "spread_in_decades": 0.5}]}, {"of": "From the path's start over the saddle. The molecule can desorb instead, so this doesn't rank gases by how readily they react.", "rates": [{"celsius": 25, "log10_per_second": {"r²SCAN+rVV10": -1.0, "rev-vdW-DF2": 0.2, "RPBE": null}, "spread_in_decades": 1.2}, {"celsius": 250, "log10_per_second": {"r²SCAN+rVV10": 5.2, "rev-vdW-DF2": 5.8, "RPBE": null}, "spread_in_decades": 0.6}, {"celsius": 600, "log10_per_second": {"r²SCAN+rVV10": 8.5, "rev-vdW-DF2": 8.9, "RPBE": null}, "spread_in_decades": 0.4}]}, {"of": "Backwards from the path's end over the saddle.", "rates": [{"celsius": 25, "log10_per_second": {"r²SCAN+rVV10": -32.3, "rev-vdW-DF2": -26.8, "RPBE": -25.7}, "spread_in_decades": 5.5}, {"celsius": 250, "log10_per_second": {"r²SCAN+rVV10": -12.5, "rev-vdW-DF2": -9.3, "RPBE": -8.7}, "spread_in_decades": 3.2}, {"celsius": 600, "log10_per_second": {"r²SCAN+rVV10": -2.0, "rev-vdW-DF2": -0.1, "RPBE": 0.3}, "spread_in_decades": 1.9}]}]}, "notes": ["rev-vdW-DF2's values are less sure, since the program warned of the path's start, the saddle and the path's end (density in vacuum).", "RPBE's values are less sure, since the program warned of the path's start, the saddle and the path's end (density in vacuum).", "r²SCAN+rVV10 on a finer k-mesh's values are less sure, since the program warned of the path's start, the saddle and the path's end (density in vacuum)."], "states": {"about": "All of these are r²SCAN+rVV10's, unless a key names another method. An atom's number is its place in the cell, and a bonded neighbour is any atom within about 1.3 times the sum of the covalent radii, which at a saddle can be a mere contact. Energies count from the surface before the step, with any arriving gas far away. An imaginary wavenumber is from DFT's curvature along a direction that the optimiser's model gave, so its size is a lower limit. Stiff vibrations are the harmonic ones above 1300 cm⁻¹, of the atoms around the reacting bonds alone. Atoms' moments are Hirshfeld's. Where a molecule has no bound empty level, its LUMO is a state of its box. A d band's centre is taken from 10 eV below the Fermi level to 5 eV above. The dipole is the whole cell's, and is positive where its positive end is on top.", "in_order": [{"state": "the surface before the step", "is": "a minimum", "bonded_neighbours_Å": {"Ti79": "N66 2.00, N104 2.12, N101 2.12, N92 2.12, N102 2.12", "Ti80": "N67 2.00, N92 2.12, N102 2.12, N93 2.12, N94 2.12"}, "bader_charges_e": {"Ti79": 1.84, "Ti80": 1.84}, "work_function_eV": 2.79, "d_band_centres_from_the_fermi_level_eV": {"Ti79": 0.6, "Ti80": 0.6}, "dipole_e_Å": -0.14}, {"state": "the arriving gas", "is": "a molecule of CHF₃", "lengths_Å": {"F107–C105": 1.34}, "stiff_vibrations_per_cm": [1378, 1383, 3103], "bonded_neighbours_Å": {"C105": "H106 1.09, F108 1.34, F107 1.34, F109 1.34", "F107": "C105 1.34"}, "bader_charges_e": {"C105": 1.93, "F107": -0.67}, "homo_lumo_gap_eV": {"r²SCAN+rVV10": 9.86}}, {"state": "the path's start", "is": "a minimum", "energy_eV": -0.43, "lengths_Å": {"F107–C105": 1.35, "Ti79–F107": 2.6, "Ti80–C105": 3.49}, "stiff_vibrations_per_cm": [1339, 1379, 3128], "bonded_neighbours_Å": {"Ti79": "N66 2.01, N104 2.11, N92 2.12, N101 2.12, N102 2.13", "Ti80": "N67 2.01, N93 2.11, N92 2.12, N94 2.12, N102 2.13", "C105": "H106 1.09, F108 1.33, F109 1.35, F107 1.35", "F107": "C105 1.35"}, "bader_charges_e": {"Ti79": 1.85, "Ti80": 1.85, "C105": 1.88, "F107": -0.69, "sum over the atoms from the gas": -0.05}, "work_function_eV": 2.74, "dipole_e_Å": -0.12}, {"state": "the saddle", "is": "a saddle", "energy_eV": 0.48, "lengths_Å": {"F107–C105": 1.78, "Ti79–F107": 2.06, "Ti80–C105": 3.45}, "imaginary_wavenumber_per_cm": 628, "stiff_vibrations_per_cm": [1338, 3168], "bonded_neighbours_Å": {"Ti79": "F107 2.06, N66 2.10, N101 2.13, N92 2.13, N102 2.13, N104 2.13", "Ti80": "N67 2.01, N92 2.12, N93 2.12, N102 2.12, N94 2.12", "C105": "H106 1.08, F108 1.30, F109 1.33, F107 1.78", "F107": "C105 1.78, Ti79 2.06"}, "bader_charges_e": {"Ti79": 1.95, "Ti80": 1.85, "C105": 1.52, "F107": -0.64, "sum over the atoms from the gas": -0.37}, "moments_muB": {"cell": 0.54, "Ti79": 0.08, "Ti80": 0.0, "C105": 0.26, "F107": 0.06}, "work_function_eV": 2.84, "dipole_e_Å": -0.18}, {"state": "the path's end", "is": "a minimum", "energy_eV": -2.24, "lengths_Å": {"F107–C105": 3.68, "Ti79–F107": 1.8, "Ti80–C105": 3.11}, "stiff_vibrations_per_cm": [1323, 2983], "bonded_neighbours_Å": {"Ti79": "F107 1.80, N102 2.11, N104 2.13, N92 2.13, N101 2.13, N66 2.29", "Ti80": "N67 2.06, N92 2.11, N102 2.12, N93 2.13, N94 2.14, F109 2.24", "C105": "H106 1.10, F108 1.37, F109 1.49, Ti81 2.23", "F107": "Ti79 1.80"}, "bader_charges_e": {"Ti79": 2.08, "Ti80": 1.92, "C105": 0.68, "F107": -0.67, "sum over the atoms from the gas": -1.33}, "work_function_eV": 3.74, "dipole_e_Å": -0.77, "other_bonds_since_the_reactants": "Ti80–F109 and Ti81–C105 formed"}]}, "structures": {"about": "Positions in Å of the reacting groups and the atoms that hold them, with the vacuum along +z. The minima and saddles are r²SCAN+rVV10's. The slab is periodic in its plane, so two bonded atoms may be printed a cell apart.", "the path's start": "N66 9.11 8.28 10.24; N67 10.77 10.77 10.24; Ti79 9.11 8.28 12.25; Ti80 10.78 10.77 12.25; Ti81 8.28 12.44 12.23; N92 11.19 8.70 12.37; N93 12.84 11.18 12.39; N94 10.35 12.84 12.39; N101 7.04 7.87 12.40; N102 8.70 10.36 12.40; N104 9.53 6.21 12.39; C105 9.41 9.81 15.32; H106 8.55 10.38 14.97; F107 9.35 8.55 14.82; F108 9.47 9.72 16.64; F109 10.56 10.37 14.89", "the saddle": "N66 9.11 8.28 10.26; N67 10.77 10.77 10.24; Ti79 9.12 8.28 12.37; Ti80 10.77 10.77 12.25; Ti81 8.28 12.44 12.23; N92 11.20 8.70 12.35; N93 12.84 11.18 12.39; N94 10.35 12.84 12.39; N101 7.03 7.87 12.37; N102 8.69 10.37 12.38; N104 9.53 6.20 12.37; C105 9.46 9.87 15.32; H106 8.57 10.47 15.16; F107 9.20 8.36 14.42; F108 9.68 9.44 16.53; F109 10.57 10.38 14.79", "the path's end": "N66 9.11 8.28 10.27; N67 10.77 10.77 10.26; Ti79 9.11 8.28 12.56; Ti80 10.75 10.77 12.32; Ti81 8.29 12.44 12.40; N92 11.19 8.70 12.36; N93 12.84 11.19 12.39; N94 10.37 12.87 12.31; N101 7.03 7.86 12.35; N102 8.68 10.33 12.28; N104 9.53 6.20 12.34; C105 8.83 11.90 14.49; H106 9.07 12.63 15.28; F107 9.10 8.23 14.36; F108 7.97 10.99 15.06; F109 10.12 11.15 14.43"}, "notes_on_the_results": {"doubts": ["The program warned of the electronic state or energy of the lowest product (density in vacuum).", "The program warned of the lowest product in rev-vdW-DF2 (density in vacuum).", "The program warned of the lowest product in RPBE (density in vacuum).", "The program warned of the lowest product in r²SCAN+rVV10 on a finer k-mesh (density in vacuum).", "The program warned of the electronic state or energy of the path's start (density in vacuum).", "The program warned of the electronic state or energy of the saddle (density in vacuum).", "The program warned of the electronic state or energy of the path's end (density in vacuum)."]}, "run_times": ["search for the step's paths with the learned potential PET-MAD and D3(BJ), 2 runs (109 atoms): 1,175 to 2,929 s each on 16 vCPUs (AMD EPYC, Intel Xeon).", "starts for a second search with the learned potential PET-MAD and D3(BJ), 2 runs (109 atoms): 207 to 243 s each on 8 vCPUs (AMD EPYC).", "searches for saddles and their ends with a learned potential, and not DFT, 2 runs (109 atoms): 172 to 176 s each on one shared H100.", "single points on a second search's paths with the learned potential PET-MAD and D3(BJ), 2 runs (109 atoms): 44 to 49 s each on 4 vCPUs (AMD EPYC).", "r²SCAN+rVV10 relaxation, with the learned potential PET-MAD choosing the steps, 12 runs (104 to 109 atoms): 151 to 471 s each on 16 vCPUs (AMD EPYC, AMD EPYC 9755, Intel Xeon).", "r²SCAN+rVV10 single point, with a search for lower electronic states, 21 runs (104 to 109 atoms): 537 to 3,510 s each on 16 vCPUs (AMD EPYC, AMD EPYC 9755, Intel Xeon).", "r²SCAN+rVV10 relaxation of a molecule in the DFT code, with the learned potential PET-MAD choosing the steps (5 atoms): 20 s on 8 vCPUs (AMD EPYC).", "r²SCAN+rVV10 single point of a molecule in the DFT code, with a search for lower electronic states, 2 runs (5 atoms): 22 to 37 s each on 8 vCPUs (AMD EPYC, Intel Xeon).", "r²SCAN+rVV10 search for saddles and their ends in the DFT code, with the learned potential PET-MAD choosing the steps, 2 runs (109 atoms): 22,641 to 39,120 s each on 16 vCPUs (AMD EPYC).", "r²SCAN+rVV10 search for saddles and their ends in the DFT code, with the learned potential PET-MAD choosing the steps, 2 runs (109 atoms): 44,839 to 54,026 s each on 32 vCPUs (AMD EPYC, Intel Xeon 6975P-C).", "r²SCAN+rVV10 single point, with a search for lower electronic states, 9 runs (104 to 109 atoms): 352 to 1,382 s each on 32 vCPUs (AMD EPYC, AMD EPYC 9755, Intel Xeon, Intel Xeon 6975P-C).", "rev-vdW-DF2 single point, with a search for lower electronic states, 3 runs (104 to 109 atoms): 544 to 809 s each on 16 vCPUs (AMD EPYC 9755, Intel Xeon).", "RPBE single point, with a search for lower electronic states, 3 runs (104 to 109 atoms): 422 to 766 s each on 16 vCPUs (AMD EPYC, AMD EPYC 9755).", "rev-vdW-DF2 single point of a molecule in the DFT code, with a search for lower electronic states (5 atoms): 11 s on 8 vCPUs (AMD EPYC).", "RPBE single point of a molecule in the DFT code, with a search for lower electronic states (5 atoms): 7 s on 8 vCPUs (AMD EPYC).", "rev-vdW-DF2 single points on 3 structures in the DFT code, with a search for lower electronic states (109 atoms): 4,103 s on 16 vCPUs (Intel Xeon).", "RPBE single points on 3 structures in the DFT code, with a search for lower electronic states (109 atoms): 1,447 s on 16 vCPUs (Intel Xeon).", "r²SCAN+rVV10 single points on 3 structures in the DFT code, with a search for lower electronic states (109 atoms): 2,941 s on 32 vCPUs (AMD EPYC).", "r²SCAN+rVV10 force constants by finite differences in the DFT code, 12 runs (104 to 109 atoms): 2,221 to 6,697 s each on 16 vCPUs (AMD EPYC, AMD EPYC 9755, Intel Xeon, Intel Xeon 6975P-C).", "r²SCAN+rVV10 force constants by finite differences in the DFT code (5 atoms): 59 s on 8 vCPUs (AMD EPYC).", "rev-vdW-DF2 single points on 3 structures in the DFT code, with a search for lower electronic states, 2 runs (109 atoms): 1,264 to 1,344 s each on 32 vCPUs (AMD EPYC 9755).", "RPBE single points on 3 structures in the DFT code, with a search for lower electronic states, 2 runs (109 atoms): 1,156 to 1,243 s each on 32 vCPUs (AMD EPYC 9755).", "r²SCAN+rVV10 single points on 3 structures in the DFT code, with a search for lower electronic states, 2 runs (109 atoms): 1,625 to 2,143 s each on 60 vCPUs (AMD EPYC).", "r²SCAN+rVV10 search for a saddle and its ends in the DFT code, with the learned potential PET-MAD choosing the steps (109 atoms): 1,710 s on 16 vCPUs (AMD EPYC).", "r²SCAN+rVV10 search for a saddle and its ends in the DFT code, with the learned potential PET-MAD choosing the steps (109 atoms): 4,699 s on 32 vCPUs (Intel Xeon 6975P-C).", "r²SCAN+rVV10 force constants by finite differences in the DFT code (109 atoms): 7,384 s on 32 vCPUs (AMD EPYC 9755)."]}